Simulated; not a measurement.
{"formula": "Mg2Ir3In", "space_group": "Cmmm", "property": "electric field gradients and quadrupole couplings", "method": {"name": "r²SCAN", "program": "dft", "known_error": "These runs use's own PAW data, which differ from the ground state's."}, "notes": ["The gradients are for atoms at rest. Vzz is the tensor's principal value of largest size. A coupling is the size of eQVzz/h, for the isotope's tabulated quadrupole moment Q (Stone, IAEA, INDC(NDS)-0833, 2021). A site's number counts its element's sites in the structure's order.", "Spin–orbit coupling is left out, which can move the gradients at and beside Ir and In. In our tests it moved some heavy elements' by next to nothing, and Bi's in Bi₂Se₃ by over half."], "caution": "Some of these results are doubtful; see the notes after them.", "structure": {"cell": {"a": 4.423, "b": 13.271, "c": 3.155}, "sites": [["Mg", "4i", 0, 0.3323, 0], ["Ir", "2c", 0.5, 0, 0.5], ["Ir", "4j", 0, 0.1693, 0.5], ["In", "2a", 0, 0, 0]], "relaxed_in": "r²SCAN", "starting_structure": "a calculated one from the Alexandria database"}, "values": {"sites": {"Mg": {"Vzz_1e21_V_per_m2": -0.21, "asymmetry": 0.82, "isotope": "25Mg", "quadrupole_coupling_size_MHz": 1.03, "highest_NQR_line_MHz": 0.281}, "Ir1": {"Vzz_1e21_V_per_m2": -1.9, "asymmetry": 0.3, "Vzz_axis": "along a", "isotope": "191Ir", "quadrupole_coupling_size_MHz": 37.4, "highest_NQR_line_MHz": 19.0}, "Ir2": {"Vzz_1e21_V_per_m2": 2.3, "asymmetry": 0.11, "Vzz_axis": "along c", "isotope": "191Ir", "quadrupole_coupling_size_MHz": 45.5, "highest_NQR_line_MHz": 22.8}, "In": {"Vzz_1e21_V_per_m2": -3.27, "asymmetry": 0.79, "isotope": "115In", "quadrupole_coupling_size_MHz": 61.0, "highest_NQR_line_MHz": 9.64}}}, "ground_state": {"method": "r²SCAN", "program": "dft", "energy_above_hull_meV_per_atom": 63, "magnetic_order": "none"}, "notes_on_the_results": {"notes": ["At Ir1, a coarser mesh of k-points changes the gradient by 9%.", "At Ir2, a coarser mesh of k-points changes the gradient by 7%.", "By Löwdin's projections in the DFT code, Ir1's d orbitals hold 8.38 electrons, and dxy + dx²−y² − (dxz + dyz)/2 − dz² is +0.09, with z along the axis of Vzz; Ir2's d orbitals hold 8.46 electrons, and dxy + dx²−y² − (dxz + dyz)/2 − dz² is −0.01, with z along the axis of Vzz. These counts move charge from anions to cations, so they compare only between sites with like neighbours, and to about 0.03 electron. A positive imbalance makes Vzz more positive, but uneven p orbitals, which aren't counted, often outweigh it.", "The gradient at Ir1 and Ir2 is less sure than the known error says.", "At Mg and In, a coarser mesh of k-points may change the gradient by up to a quarter, or by 0.04 × 10²¹ V/m² where it is small.", "Where the asymmetry is near 1, Vzz's sign and axis say little.", "The remaining notes are on the crystal's structure and ground state.", "Spin–orbit coupling takes the ground state's density of states at the Fermi level from 0.33 to 0.45 per eV per atom."]}, "run_times": {"this_property": ["r²SCAN single point with electric field gradients (6 atoms, 4,160 k-points): 82 s on 4 vCPUs (Intel Xeon).", "r²SCAN single point with electric field gradients on a coarser k-mesh as a check (6 atoms, 1,950 k-points): 62 s on 4 vCPUs (Intel Xeon).", "r²SCAN single point (6 atoms, 972 k-points): 18 s on 4 vCPUs (AMD EPYC).", "Together these used 11 vCPU-minutes."]}}